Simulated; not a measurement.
{"subject": "Diffusion of one Hf adatom on bare CoSi₂(111), ending in a Si–Co–Si trilayer", "series": ["Adatoms on bare CoSi₂(111), ending in a Si–Co–Si trilayer, in which the adatom changes", "Hf adatoms on bare faces of compounds and semiconductors, in which the substrate changes"], "substrate": "The cell has Co₂₇Si₅₄ and one adatom, in 11.26 × 11.26 Å at 120°, and is 23.1 Å high. The slab was cut from the bulk crystal, with 3 Si–Co–Si trilayers. The lowest is held at the bulk's places. Its lattice constants are r²SCAN+rVV10's. The clean slab was relaxed in each semilocal method, also from one random shake, which found nothing lower by over 0.02 eV.", "method": {"r²SCAN+rVV10": "Plane-wave PAW in the DFT code, with a cutoff of 510 eV (the middle of a smooth one), 3 × 3 k-points centred on Γ, Gaussian smearing of 0.15 eV extrapolated to zero, and a dipole correction. Sites and saddles were run without spin, unless a test of each found a lower magnetic state. Each site and saddle is converged to 0.03 eV/Å on DFT's own forces, and each saddle's DFT curvature along its path is negative or nearly zero, unless a doubt says otherwise. Forces had an SCF tolerance of 1e-6 eV an atom, which is looser than the default. Each energy had the default, and the program's search for lower electronic states.", "rev-vdW-DF2": "Converged in the same way in the same cell, with a cutoff of 420 eV. Its points began at r²SCAN+rVV10's, and it had no search of its own for other sites or paths.", "RPBE": "Converged in the same way in the same cell, with a cutoff of 420 eV. Its points began at r²SCAN+rVV10's, and it had no search of its own for other sites or paths.", "search": "The learned potential PET-OMat-S v1.0.0, corrected to this case's 12 r²SCAN+rVV10 points, proposed the structures. From 7 unlike places it found 3 sites and traced 2 paths between sites. Exchange with the surface's atoms isn't covered. Every energy here is DFT's, but which sites a saddle joins, and the stability of each point in other directions, rest on that corrected potential.", "left_out": "The energies have no zero-point or thermal part, and no spin–orbit coupling. The cell is neutral, and the surface has no defects but those named."}, "known_errors": ["Against 87 measured barriers on flat faces, mostly of metals, r²SCAN+rVV10's median error is 26% (0.08 eV), more often too high than too low, which misses our mark of 20%. Between cases that share an adatom or a substrate and differ by over 0.1 eV, it has the right order in 169 of 186 pairs, with a mean error of 47% of the mean difference. The measurements have errors too, and those of different laboratories sometimes differ severalfold. Only 9 of them aren't on metals (Ge(001), Si(001), TiO2(110), graphene), and there the median error is 31% (0.09 eV), or 26% in PBEsol.", "Against 26 measured adsorption energies of metal atoms, nearly all on metals, r²SCAN+rVV10's median error is 26% (0.53 eV; always guessing the measured median gives 15%), and it binds too strongly in 21. That misses our mark of 10%.", "A harder search from other starts, begun on another potential, was made for 19 random cases of this sort (4 slower ones, on the less symmetric faces above all, had not ended, and may do worse). It changed 1 of 18 barriers by over 0.03 eV (+0.12 eV), and 3 more had a value in only one of the searches. Rearranged structures are only met by chance, and it met one over 0.1 eV below the usual search's lowest in 4 of those cases. In one its lowest site was 0.1 eV (3%) lower.", "Thicker or wider slabs of this sort weren't tried with an adatom."], "meanings": "An adsorption energy is from the clean slab and the free atom, and is negative where the atom binds. A barrier for hopping is the highest saddle on the lowest route that was found from the adatom's lowest site to a copy of it, less that site's energy. A structure counts as rearranged, and not as a site, if an atom of the slab has left its place, or if the adatom lies over 2 Å below where it would touch the slab from above (by covalent radii).", "energies_eV": {"barrier for hopping, in the easiest direction": {"r²SCAN+rVV10": 1.757, "rev-vdW-DF2": 1.494, "RPBE": 1.585}, "adsorption energy": {"r²SCAN+rVV10": -7.94, "rev-vdW-DF2": -7.272, "RPBE": -6.716}}, "agreement_between_methods": ["The barrier for hopping spans 0.263 eV among these 3 methods, or 16% of their mean size.", "The adsorption energy spans 1.224 eV among these 3 methods, or 17% of their mean size.", "They agree on the sign of each energy that more than one of them gives."], "rates_per_second": {"about": "At 25, 100, 250 and 400 °C, for crossing one copy of that saddle from the site that its barrier counts from, by transition-state theory with no tunnelling or recrossing. Every method takes r²SCAN+rVV10's prefactors, which treat the adatom alone, on a held slab, as a quantum harmonic oscillator. The prefactors haven't been checked against measurements, and an error of 0.1 eV in a barrier changes a rate 49-fold at 25 °C and 5.6-fold at 400 °C.", "hopping, in the easiest direction": {"prefactor": "3.9e12, 3.8e12, 3.8e12, 3.8e12 (from vibrations of 3.9, 3.9 and 4.4 THz at the site, and 3.7 and 4.9 THz across the saddle)", "r²SCAN+rVV10": "7.7e-18, 7.2e-12, 4.5e-5, 2.7e-1", "rev-vdW-DF2": "2.2e-13, 2.5e-8, 1.5e-2, 2.5e1", "RPBE": "6.2e-15, 1.5e-9, 2.1e-3, 5.2e0", "fastest_over_slowest": "2.8e4, 3.6e3, 3.4e2, 93"}}, "routes_in_r²SCAN+rVV10": {"barrier for hopping, in the easiest direction": "Routes of this height span the whole plane. On the corrected potential one of them has 2 moves, of 2.2 and 2.2 Å, and advances by (-1.9, -3.2) Å."}, "sites_and_saddles_in_r²SCAN+rVV10": {"lowest site": {"nearest_neighbours_A": "3 Si at 2.56, 1 Si at 2.61, 3 Co at 2.67", "height_over_the_clean_slab's_outermost_atom_A": 1.06, "most_displaced_atom_of_the_slab": "Si, by 0.24 Å", "adatom's_Bader_charge_e": 1.46, "adatom's_Hirshfeld_moment_muB": 0.0, "change_in_the_work_function_eV": -0.99, "atoms_around_the_adatom_A": "Hf 0.00 0.00 0.00; Si 0.00 -2.38 -0.95; Si -2.06 1.19 -0.95; Si 2.06 1.19 -0.95; Si 0.00 0.00 -2.61; Co -1.84 -1.06 -1.63; Co 0.00 2.12 -1.63; Co 1.84 -1.06 -1.63"}, "saddle of the hop": {"energy_over_the_lowest_site_eV": 1.757, "nearest_neighbours_A": "1 Co at 2.24, 2 Si at 2.55", "height_over_the_clean_slab's_outermost_atom_A": 1.41, "most_displaced_atom_of_the_slab": "Si, by 0.19 Å", "adatom's_Bader_charge_e": 1.26, "adatom's_Hirshfeld_moment_muB": 0.0, "change_in_the_work_function_eV": -1.18, "adatom's_rough_share_of_the_motion_along_the_path": 0.89, "atoms_around_the_adatom_A": "Hf 0.00 0.00 0.00; Co -0.63 -0.36 -2.12; Si -0.71 1.97 -1.45; Si 1.35 -1.60 -1.45; Si -2.49 -1.44 -1.32; Si 1.25 0.72 -2.91; Co 3.11 -0.34 -2.04; Co 1.26 2.86 -2.04; Si 3.14 1.81 -1.39; Si -2.52 0.72 -2.89; Si -0.64 -2.54 -2.89"}, "other site 1": {"energy_over_the_lowest_site_eV": 1.523, "nearest_neighbours_A": "1 Co at 2.23", "height_over_the_clean_slab's_outermost_atom_A": 1.44, "most_displaced_atom_of_the_slab": "Si, by 0.17 Å", "adatom's_Bader_charge_e": 1.27, "adatom's_Hirshfeld_moment_muB": 0.0, "change_in_the_work_function_eV": -1.19, "atoms_around_the_adatom_A": "Hf 0.00 0.00 0.00; Co 0.00 0.00 -2.23; Si 0.00 2.25 -1.42; Si 1.95 -1.13 -1.42; Si -1.95 -1.13 -1.42; Si 1.88 1.09 -2.92; Si -1.89 1.09 -2.92; Si 0.00 -2.18 -2.92"}}, "clean_surface": {"work_function_eV": {"r²SCAN+rVV10": 5.36, "rev-vdW-DF2": 5.28, "RPBE": 5.04}}, "free_atom": {"moment_muB": {"r²SCAN+rVV10": 2.0, "rev-vdW-DF2": 2.0, "RPBE": 2.0}}, "run_times": ["r²SCAN+rVV10 relaxation of a clean slab (81 atoms): 831 s on 16 vCPUs (AMD EPYC).", "search for sites and paths on the learned potential PET-OMat-S v1.0.0 (82 atoms): 61 s on 8 vCPUs (Intel Xeon).", "r²SCAN+rVV10 single points that steer the search in the DFT code, 3 runs (82 atoms): 13 to 23 s each on one H100.", "search for sites and paths on the learned potential PET-OMat-S v1.0.0, corrected to the DFT points so far, 2 runs (82 atoms): 154 to 231 s each on 8 vCPUs (AMD EPYC).", "r²SCAN+rVV10 points that settle a minimum, and its search for lower states, in the DFT code, 2 runs (82 atoms): 38 to 41 s each on one H100.", "r²SCAN+rVV10 points that settle a saddle, and its search for lower states, in the DFT code (82 atoms): 52 s on one H100.", "r²SCAN+rVV10 single point of a clean slab, with the search for lower states, in the DFT code (81 atoms): 349 s on 16 vCPUs (AMD EPYC).", "r²SCAN+rVV10 states of a free atom in the DFT code (1 atoms): 101 s on 8 vCPUs (AMD EPYC).", "r²SCAN+rVV10 single points for the adatom's vibrations in the DFT code, 2 runs (82 atoms): 24 to 42 s each on one H100.", "rev-vdW-DF2 relaxation of a clean slab, 2 runs (81 atoms): 42 to 301 s each on 16 vCPUs (AMD EPYC).", "rev-vdW-DF2 single point of a clean slab, with the search for lower states, in the DFT code (81 atoms): 312 s on 16 vCPUs (AMD EPYC).", "rev-vdW-DF2 states of a free atom in the DFT code (1 atoms): 70 s on 8 vCPUs (Intel Xeon).", "rev-vdW-DF2 points that settle a minimum, and its search for lower states, in the DFT code (82 atoms): 35 s on one H100.", "rev-vdW-DF2 points that settle a saddle, and its search for lower states, in the DFT code (82 atoms): 40 s on one H100.", "RPBE relaxation of a clean slab, 2 runs (81 atoms): 31 to 265 s each on 16 vCPUs (AMD EPYC, Intel Xeon).", "RPBE single point of a clean slab, with the search for lower states, in the DFT code (81 atoms): 216 s on 16 vCPUs (AMD EPYC).", "RPBE states of a free atom in the DFT code (1 atoms): 27 s on 8 vCPUs (AMD EPYC).", "RPBE points that settle a minimum, and its search for lower states, in the DFT code (82 atoms): 30 s on one H100.", "RPBE points that settle a saddle, and its search for lower states, in the DFT code (82 atoms): 32 s on one H100."]}